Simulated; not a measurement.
{"formula": "Li4FeNbO6", "space_group": "C2", "property": "refractive index and optical absorption", "method": {"name": "r²SCAN+U by independent particles, moved to HSE06's gap, without excitons, local fields, phonons or spin–orbit coupling", "program": "dft", "known_error": "We have no test on magnets, and in our tests on 54 other crystals with direct gaps over 1.2 eV, it missed the refractive index measured below the gap by 3% on average."}, "notes": ["In a magnet one shift for all transitions is crude, and those within an ion's own shell, which colour many such crystals, are missing.", "The onsets share the error of HSE06's gap. In our tests on 44 magnetic insulators of 3d metals, HSE06 missed the measured gap, mostly an edge of absorption, by 0.7 eV on average, and was usually too wide.", "The remaining notes are on the crystal's structure and ground state.", "In our tests on oxides, the gap in r²SCAN with a U missed measured ones by 0.5 eV on average, and was about as often too wide as too narrow.", "r²SCAN+U can choose the wrong magnetic order, or give one to a crystal that really has none."], "structure": {"cell": {"a": 5.153, "b": 8.897, "c": 5.128, "beta": 109.81}, "sites": [["Li", "2a", 0, 0, 0], ["Li", "2a", 0, 0.3173, 0], ["Li", "2a", 0, 0.6701, 0], ["Li", "2b", 0, 0.1605, 0.5], ["Fe", "2b", 0, 0.8288, 0.5], ["Nb", "2b", 0, 0.494, 0.5], ["O", "4c", 0.2257, 0.6587, 0.7358], ["O", "4c", 0.2424, 0.4867, 0.2703], ["O", "4c", 0.2501, 0.8386, 0.2673]], "relaxed_in": "r²SCAN+U (U = 2.5 eV on Fe)", "starting_structure": "a calculated one from the Open Quantum Materials Database"}, "values": {"refractive_index_at_long_wavelengths": 2.03, "electronic_permittivity": 4.13, "refractive_index_at_589_nm": 2.09, "refractive_index_at_589_nm_by_polarisation": {"perpendicular to the ab plane": 2.01, "nearly perpendicular to the ac plane": 2.12, "at 3° from a": 2.14}, "birefringence_at_long_wavelengths": 0.105, "birefringence_at_589_nm": 0.121, "abbe_number": 24, "onset_of_direct_absorption_at_1_per_μm_eV": 3.9, "onset_above_band_gap_eV": 0.13, "onset_of_direct_absorption_at_10_per_μm_eV": 4.71, "direct_absorption_at_589_nm_per_μm": 0, "efficiency_of_an_ideal_solar_cell_0.5_μm_thick_by_direct_absorption_percent": 0.1}, "ground_state": {"method": "r²SCAN+U", "program": "dft", "energy_above_hull_meV_per_atom": 27, "magnetic_order": "antiferromagnetic"}, "notes_on_the_results": {"notes": ["Every transition is moved up by 1.04 eV, which makes the least direct gap 3.83 eV, as in HSE06. The band gap in HSE06 is 3.77 eV, and without phonons nothing is absorbed between the two.", "The transition across r²SCAN+U's least direct gap is forbidden or nearly so: its Kane energy 2|p|²/m is under 0.01 eV. The first transition at that point whose mean Kane energy is 1 eV or more lies 2.84 eV higher.", "Some polarisation reaches 1 per μm at 3.87 eV, and at 3.97 eV all of them do, a spread of 0.10 eV. The first polarisation lies at 23° from a and the last at 20° from c, 89° apart.", "Up to 11 eV, the mean ε₂, smoothed by 0.1 eV, has peaks of 0.49 at 4.1 eV, 3.6 at 5.1 eV, 5.0 at 6.4 eV and 7.9 at 10.3 eV."]}, "run_times": {"this_property": ["HSE06 single point with band energies (24 atoms, 32 k-points, bands at 5 k-points, spin-polarised): 90 s on 16 vCPUs (Intel Xeon).", "r²SCAN+U single point with independent-particle optics (24 atoms, 180 k-points, 90-point k-mesh for the optics, 153 bands, k·p interpolation between the k-points, spin-polarised): 1.9 min on 16 vCPUs (Intel Xeon).", "r²SCAN+U single point with independent-particle optics (24 atoms, 180 k-points, 1 k-point for the optics, 54 empty bands, spin-polarised): 62 s on 16 vCPUs (Intel Xeon).", "Together these used 70 vCPU-minutes."]}}